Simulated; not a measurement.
{"formula": "Y6Ge3AsS2", "space_group": "C2/m", "property": "optical response and colour of a metal", "method": {"name": "r²SCAN", "program": "dft", "known_error": "In our tests on 21 metals, its reflectance near 633 nm missed the measured one by 4 percentage points in the median, but by 19 to 28 in copper, TiN and AuAl₂, and in an earlier test by 38 in VN."}, "notes": ["The spectrum is that of independent particles, without local fields or spin–orbit coupling. The free electrons' damping isn't calculated, but taken as 0.1 eV. The transitions between bands are smeared by 0.1 eV, and their lifetimes, which would smooth peaks and dips, are left out.", "A reflectance is a flat surface's at normal incidence, and the colour is that of its mirror reflection in daylight. They and ε are means over polarisations. The film is free-standing and has that mean ε, and the sunlight is AM1.5G. The sphere is far smaller than the wavelength, and a value for a range is a mean over photon energy.", "The lowest plasmon is taken as the first energy at which ε₁ rises through zero with an ε₂ under 2, or under 5 if that zero is sharp. The strongest peak of energy loss can lie far higher. Over 8 eV ε₁ often grazes zero, so the plasmon can be many eV wide, and another zero could have counted. Its energy hasn't been tested against measurement."], "structure": {"cell": {"a": 17.888, "b": 4.067, "c": 8.205, "beta": 104.94}, "sites": [["Y", "4i", 0.1669, 0, 0.5822], ["Y", "4i", 0.1671, 0, 0.0841], ["Y", "4i", 0.4988, 0, 0.2502], ["Ge", "2a", 0, 0, 0], ["Ge", "4i", 0.3328, 0, 0.6687], ["As", "2c", 0, 0, 0.5], ["S", "4i", 0.3319, 0, 0.1643]], "relaxed_in": "r²SCAN", "starting_structure": "a calculated one from the Alexandria database"}, "values": {"unscreened_plasma_energy_of_free_electrons_eV": 2.6, "least_unscreened_plasma_energy_over_polarisations_eV": 1.95, "polarisation_of_plasmon_and_onset": "in the direction in which the crystal conducts best", "lowest_plasmon_eV": 15.96, "interband_onset_eV": null, "reflectance_percent": {"450 nm": 32, "550 nm": 32, "633 nm": 35, "650 nm": 36}, "permittivity_at_633_nm": {"ε1": 2.9, "ε2": 8.8}, "interband_ε2": {"0.5 eV": 26, "0.75 eV": 19, "1 eV": 15, "1.25 eV": 13, "1.5 eV": 11, "2 eV": 8.5, "3 eV": 7.8, "5 eV": 7.6}, "colour_CIELAB": {"L*": 64, "a*": 3, "b*": 1, "C*": 3}, "sunlight_absorbed_by_an_opaque_piece_percent": 59, "daylight_through_a_10_nm_film_percent": 47, "width_of_hyperbolic_range_eV": 0.0, "absorption_of_a_small_sphere_in_water_um2_per_um3": {"400 to 700 nm": 18, "700 to 1350 nm": 9.7}, "mean_interband_ε2_from_800_to_2500_nm": 16}, "ground_state": {"method": "r²SCAN", "program": "dft", "energy_above_hull_meV_per_atom": 55, "magnetic_order": "none"}, "notes_on_the_results": {"notes": ["The free electrons' plasma energy is 2.60 eV (2.9 along b, 2.8 at 50° from c and 1.9 at 35° from a). The plasmon is given for light polarised in the direction in which the crystal conducts best. That polarisation's ε₁ first rises through zero at 1.52 eV, but with an ε₂ of 11 that is too damped to count as a plasmon. The lowest zero that is sharp, or has little loss, is the plasmon at 15.96 eV.", "For light polarised in the direction in which the crystal conducts best, the ε₂ of the transitions between bands is already over 1 at 0.3 eV, the lowest energy that is looked at, so no onset is given. A clear window, in which it stays under 1 just above the plasmon, is looked for only where the plasmon lies under 5 eV.", "At 633 nm, depending on the polarisation, the reflectance runs from 33 to 39%, a contrast of 6 points.", "The absorption of a small sphere of it in water has no strong, clear peak between 0.5 and 5 eV, but rises to 47 μm² per μm³ by 5 eV. The sphere's plasmon needs ε₁ near −3.5 and a small ε₂.", "From 0.53 eV to 1.64 eV, ε₁ is negative for one polarisation and positive for another, and that is the widest of several such stretches. But to count as hyperbolic it has to be larger in size than ε₂ in both, and no such range is 0.05 eV wide. Within that stretch it comes nearest at 0.67 eV, where ε is −14 + 28i at 51° from a and 6.8 + 14i at 36° from c."]}, "run_times": {"this_property": ["r²SCAN single point with independent-particle optics (12 atoms, 240 k-points, 120-point k-mesh for the optics, 179 bands, k·p interpolation between the k-points): 53 s on 16 vCPUs (AMD EPYC)."]}}